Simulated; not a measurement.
{"formula": "La6CO3N2", "space_group": "C2/m", "property": "Bader charges", "method": {"name": "r²SCAN, with Bader's analysis of the density", "program": "our DFT code", "known_error": "In our tests on over 100 crystals, our DFT code's and VASP's mean charges of an element differed by 0.01 e in the median, and by about 0.3 e at most, in perchlorates, where our DFT code's match a calculation with all the electrons."}, "notes": ["Sites are numbered by element in the order of the structure's list, and are given only where an element's atoms differ by 0.05 e or more.", "A Bader charge is not an oxidation state: in a salt it's usually smaller, and in an alloy it also counts how the atoms share the space.", "Our own script averages the atoms' charges, and gives any maximum of the density on a bond between two like atoms of a non-metal or metalloid to those atoms.", "Electrons between the atoms, as in an electride, count as an atom's unless the density has a maximum there."], "structure": {"cell": {"a": 16.209, "b": 3.732, "c": 7.429, "beta": 103.05}, "sites": [["La", "4i", 0.1658, 0, 0.0855], ["La", "4i", 0.168, 0, 0.5799], ["La", "4i", 0.4991, 0, 0.7505], ["C", "2a", 0, 0, 0], ["O", "2c", 0, 0, 0.5], ["O", "4i", 0.3343, 0, 0.1705], ["N", "4i", 0.3296, 0, 0.6612]], "relaxed_in": "r²SCAN", "starting_structure": "a calculated one from the Alexandria database"}, "values": {"mean_charges_e": {"La": 1.69, "C": -2.04, "O": -1.47, "N": -1.85}, "charges_of_unlike_sites_e": {"La1": 1.67, "La2": 1.74, "La3": 1.66}, "mean_basin_volumes_Å3": {"La": 20.6, "C": 18.7, "O": 14.6, "N": 16.5}}, "ground_state": {"method": "r²SCAN", "program": "our DFT code", "energy_above_hull_meV_per_atom": 12, "magnetic_order": "none"}, "run_times": {"this_property": ["Our DFT code, r²SCAN single point with Bader charges (12 atoms, 450 k-points): 18 s on 16 vCPUs (AMD EPYC)."]}}